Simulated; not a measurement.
{"formula": "Cu3C8P4O14N2H20", "space_group": "P-1", "property": "a calculation that gave no result", "of": {"calculation": "magnetocrystalline anisotropy", "settings": {"functional": "r2SCAN", "self-consistent": false}}, "method": {"name": "magnetocrystalline anisotropy, for the crystal as relaxed in r²SCAN+rVV10", "program": "dft"}, "notes": ["The remaining notes are on the crystal's structure and ground state.", "r²SCAN binds monovalent Cu in oxides too weakly against divalent Cu and the metal, by about 0.1 eV for each Cu atom in our test against measurement. So it makes Cu₂O unstable against CuO and Cu, though the real one is stable.", "Without a U, the gap in r²SCAN+rVV10 of a compound with moments on an open d shell can be several times too narrow.", "r²SCAN+rVV10 can choose the wrong magnetic order, or give one to a crystal that really has none."], "caution": "The crystal's structure or ground state is in some doubt; see the notes after the results.", "structure": {"cell": {"a": 6.958, "b": 8.062, "c": 9.111, "alpha": 112.83, "beta": 90.88, "gamma": 93.3}, "sites": [["N", "2i", 0.3491, 0.6151, 0.0722], ["H", "2i", 0.1697, 0.4236, 0.8889], ["H", "2i", 0.1924, 0.4357, 0.582], ["H", "2i", 0.2707, 0.7258, 0.0811], ["H", "2i", 0.2958, 0.572, 0.159], ["H", "2i", 0.3568, 0.5359, 0.8253], ["H", "2i", 0.4006, 0.2495, 0.965], ["H", "2i", 0.4333, 0.2219, 0.7636], ["H", "2i", 0.4808, 0.1776, 0.2142], ["H", "2i", 0.4662, 0.839, 0.6016], ["H", "2i", 0.5217, 0.3772, 0.3895], ["Cu", "1a", 0, 0, 0], ["Cu", "2i", 0.1467, 0.7667, 0.5001], ["C", "2i", 0.2473, 0.2333, 0.3789], ["C", "2i", 0.321, 0.4727, 0.9087], ["C", "2i", 0.4448, 0.3178, 0.8871], ["C", "2i", 0.4593, 0.2385, 0.3422], ["P", "2i", 0.1037, 0.3521, 0.2843], ["P", "2i", 0.1422, 1, 0.3042], ["O", "2i", 0.0719, 0.9893, 0.6626], ["O", "2i", 0.1011, 0.2495, 0.1041], ["O", "2i", 0.0964, 0.6405, 0.6443], ["O", "2i", 0.1739, 0.9221, 0.1228], ["O", "2i", 0.2018, 0.5413, 0.3257], ["O", "2i", 0.221, 0.3079, 0.5477], ["O", "2i", 0.2544, 0.8928, 0.3776]], "relaxed_in": "r²SCAN+rVV10", "starting_structure": "a measured one from the Crystallography Open Database"}, "ground_state": {"method": "r²SCAN+rVV10", "program": "dft", "energy_above_hull_meV_per_atom": 164, "magnetic_order": "ferrimagnetic", "kind_of_order_is_decided_in_this_method": false}, "notes_on_the_results": {"notes": ["The anisotropy is not settled, since second variation couldn't be solved, and self-consistent runs alone aren't made for an order of so low a symmetry. The finest k-mesh has 24 points, with a smearing of 0.05 eV.", "The remaining notes are on the crystal's structure and ground state.", "The magnetic order is undecided, since the lowest states are too close to rank with confidence."]}, "run_times": {"this_calculation": ["r²SCAN single point with force-theorem magnetic anisotropy, stopped by an error (51 atoms, 24 k-points, spin-polarised): 91 s on 16 vCPUs (AMD EPYC).", "r²SCAN single point (51 atoms, 24 k-points, spin-polarised): 45 s on 16 vCPUs (AMD EPYC).", "pymatgen, Ewald sums of magnetic dipoles: 1 s on 4 vCPUs (Intel Xeon).", "Together these used 36 vCPU-minutes."]}}